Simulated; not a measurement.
{"formula": "Rb3SrPu2O9", "space_group": "Cm", "property": "band gap", "method": {"name": "HSE06, without phonons or spin–orbit coupling", "program": "dft", "known_error": "We have no test on such magnets, and in our tests on four magnetic dioxides of actinides HSE06 missed the measured gap by 0.3 eV on average."}, "notes": ["Whether the gap is direct is judged in the zone of the magnetic cell, which is twice as large as the crystal's primitive cell and folds its bands.", "HSE06 with spin–orbit coupling isn't set up here for magnets.", "Spin–orbit coupling, which is left out, splits a partly filled f shell, and may change this gap markedly.", "The remaining notes are on the crystal's structure and ground state.", "A partly filled 5f shell has several states in r²SCAN, and a calculation can end in one that is up to 0.1 eV per atom above the lowest, with another gap and another ranking of the magnetic orders. An order of the 5f electrons can distort a crystal far more here than it really does: in our tests it strained a cubic one by 3.5%.", "r²SCAN puts the filled 5f levels of plutonium too high and the empty ones too low, so the real gap may be much wider than r²SCAN's, as it was by 1.5 to 2 eV in our tests of three dioxides.", "r²SCAN can choose the wrong magnetic order, or give one to a crystal that really has none."], "caution": "The crystal's structure or ground state is in some doubt; see the notes after the results.", "values": {"band_gap_eV": 2.42, "gap_type": "indirect", "least_direct_gap_eV": 2.45, "band_gap_with_spin_orbit_eV": null}, "structure": {"cell": {"a": 10.737, "b": 6.175, "c": 7.611, "beta": 90.41}, "sites": [["Rb", "2a", 0, 0, 0], ["Rb", "2a", 0.3305, 0, 0.6572], ["Rb", "2a", 0.6641, 0, 0.3375], ["Sr", "2a", 0.999, 0, 0.4969], ["Pu", "2a", 0.3293, 0, 0.1571], ["Pu", "2a", 0.6662, 0, 0.8419], ["O", "2a", 0.1759, 0, 0.3061], ["O", "2a", 0.5178, 0, 0.9936], ["O", "2a", 0.8102, 0, 0.6944], ["O", "4b", 0.0897, 0.2759, 0.6934], ["O", "4b", 0.2519, 0.25, 0.9961], ["O", "4b", 0.4033, 0.2238, 0.3042]], "relaxed_in": "r²SCAN", "starting_structure": "a calculated one from the Alexandria database"}, "ground_state": {"method": "r²SCAN", "program": "dft", "energy_above_hull_meV_per_atom": 29, "band_gap_eV": 0.71, "band_gap_with_spin_orbit_eV": 0.56, "magnetic_order": "antiferromagnetic"}, "notes_on_the_results": {"notes": ["The remaining notes are on the crystal's structure and ground state.", "The crystal's relaxation began in space group P-3m1 with 15 atoms in the primitive cell, and didn't keep that symmetry.", "The ground state's moments on plutonium are the spins alone, without the orbital moments that spin–orbit coupling brings. The real moments on plutonium, and their order, may be quite different, or they may vanish."]}, "run_times": {"this_property": ["HSE06 single point with band energies, 2 runs (30 atoms, 24 k-points, bands at 5 k-points, spin-polarised): 11 to 14 min each on 32 vCPUs.", "PBEsol+U single point, 2 runs (30 atoms, 9 k-points, spin-polarised): 30 to 33 s each on 4 vCPUs (AMD EPYC).", "PBEsol+U search for the lowest filling of the orbitals (30 atoms, 9 k-points, spin-polarised, light settings): 6.8 min on 4 vCPUs (AMD EPYC).", "HSE06 single point with band energies, with its SCF unconverged (30 atoms, 24 k-points, bands at 5 k-points, spin-polarised): 2.6 min on 32 vCPUs (AMD EPYC).", "Together these used 16 vCPU-hours."]}}